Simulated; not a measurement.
{"formula": "Na4PaU3N8", "space_group": "R-3m", "property": "band gap", "method": {"name": "HSE06, without phonons or spin–orbit coupling", "program": "dft", "known_error": "We have no test on such magnets, and in our tests on four magnetic dioxides of actinides HSE06 missed the measured gap by 0.3 eV on average."}, "notes": ["Whether the gap is direct is left open, since the calculated cell is nearly 4 copies of a smaller one, whose bands it folds together.", "Spin–orbit coupling, which is left out, splits a partly filled f shell, and may change this gap markedly.", "The remaining notes are on the crystal's structure and ground state.", "Few compounds of Pa have been made, so a missing competing phase is likelier than usual.", "A partly filled 5f shell has several states in r²SCAN, and a calculation can end in one that is up to 0.1 eV per atom above the lowest, with another gap and another ranking of the magnetic orders. In our tests against measurement, r²SCAN bound U₂N₃ too strongly, by 0.12 to 0.15 eV per atom, though it had UN's formation energy right.", "The ground state's moments on uranium are the spins alone, without the orbital moments that spin–orbit coupling brings. The real moments on uranium, and their order, may be quite different, or they may vanish.", "r²SCAN puts the filled 5f levels of uranium too high and the empty ones too low, so the real gap may be much wider than r²SCAN's.", "r²SCAN can choose the wrong magnetic order, or give one to a crystal that really has none."], "caution": "The crystal's structure or ground state is in some doubt; see the notes after the results.", "values": {"band_gap_eV": 2.62, "gap_type": null, "least_direct_gap_eV": null, "band_gap_with_spin_orbit_eV": null}, "structure": {"cell": {"a": 7.066, "c": 16.875}, "sites": [["Na", "3a", 0, 0, 0], ["Na", "9e", 0.5, 0, 0], ["Pa", "3b", 0, 0, 0.5], ["U", "9d", 0.5, 0, 0.5], ["N", "6c", 0, 0, 0.2279], ["N", "18h", 0.165, 0.835, 0.1057]], "relaxed_in": "r²SCAN", "starting_structure": "a calculated one from the Alexandria database"}, "ground_state": {"method": "r²SCAN", "program": "dft", "energy_above_hull_meV_per_atom": 0, "band_gap_eV": 0.84, "band_gap_with_spin_orbit_eV": 0.63, "magnetic_order": "ferrimagnetic", "kind_of_order_is_decided_in_this_method": false}, "notes_on_the_results": {"notes": ["HSE06 with spin–orbit coupling isn't set up here for magnets. The change that the coupling makes in r²SCAN would leave a gap of 2.41 eV, but what it does to this partly filled shell there needn't hold in HSE06.", "The remaining notes are on the crystal's structure and ground state.", "The magnetic order is undecided, since the lowest states are too close to rank with confidence.", "The gap depends on the order: in r²SCAN and on the same k-points, another state, with opposed spins and no net moment, has a gap that is 0.13 eV wider."]}, "run_times": {"this_property": ["HSE06 single point with band energies, 2 runs (16 atoms, 3×3×3 k-mesh, bands at 5 k-points, spin-polarised): 4.7 to 4.8 min each on 16 vCPUs (Intel Xeon).", "PBEsol+U single point, 2 runs (16 atoms, 16 k-points, spin-polarised): 21 to 26 s each on 4 vCPUs (Intel Xeon).", "PBEsol+U search for the lowest filling of the orbitals (16 atoms, 16 k-points, spin-polarised, light settings): 35 s on 4 vCPUs (Intel Xeon).", "Together these used 2.6 vCPU-hours."]}}